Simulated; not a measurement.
{"formula": "MgGe(SO4)3", "space_group": "R3c", "property": "infrared spectrum", "method": {"name": "r²SCAN, from the harmonic vibrations at Γ and the Born charges", "program": "dft", "known_error": "In our tests of r²SCAN on 200 measured infrared and Raman lines of 41 crystals, half of the frequencies were within 1.6% and nine in ten within 7%, soft ones worst, but no intensity was compared with a measurement."}, "notes": ["By symmetry, the optical modes are 16A1 + 33E, seen in both Raman and infrared spectra; and 17A2, seen in neither.", "Only a few kinds of bond are examined in naming a mode's motion, so it may also stretch others.", "The lines are at their harmonic, transverse frequencies. Stability away from Γ wasn't calculated. Intensities are areas, averaged over directions and for a mole of the formula as it's written. A relative one has the largest as 100, and is null where symmetry forbids the line. Brackets give the direction of the field that is absorbed. Only the main shares of the kinetic energy are given.", "The remaining notes are on the crystal's structure and ground state.", "The gap in r²SCAN is typically 20 to 30% too narrow, by our tests."], "caution": "Some of these results are doubtful; see the notes after them.", "structure": {"cell": {"a": 8.139, "c": 22.682}, "sites": [["Mg", "6a", 0, 0, 0.0018], ["Ge", "6a", 0, 0, 0.2024], ["S", "18b", 0.0625, 0.3688, 0.2724], ["O", "18b", 0.0537, 0.2137, 0.5592], ["O", "18b", 0.0902, 0.207, 0.2543], ["O", "18b", 0.1009, 0.463, 0.6242], ["O", "18b", 0.1988, 0.4431, 0.3247]], "relaxed_in": "r²SCAN", "starting_structure": "a calculated one from the Materials Project"}, "values": {"infrared_active_lines": 49, "strongest_line_cm-1": 949, "its_intensity_km_per_mol": 1992, "total_intensity_km_per_mol": 12830, "highest_polar_longitudinal_frequency_cm-1": 1350, "lines": [{"frequency_cm-1": 58, "symmetry": "E (⊥ c)", "relative_intensity": 0, "raman_active": true, "kinetic_energy": "O 94%", "motion": "turns SO₄ groups"}, {"frequency_cm-1": 76, "symmetry": "E (⊥ c)", "relative_intensity": 0, "raman_active": true, "kinetic_energy": "O 87%"}, {"frequency_cm-1": 77, "symmetry": "A2", "relative_intensity": null, "raman_active": false, "kinetic_energy": "O 93%", "motion": "turns SO₄ groups"}, {"frequency_cm-1": 103, "symmetry": "A1 (∥ c)", "relative_intensity": 0, "raman_active": true, "kinetic_energy": "O 72%, S 26%", "motion": "shifts SO₄ groups"}, {"frequency_cm-1": 131, "symmetry": "E (⊥ c)", "relative_intensity": 0, "raman_active": true, "kinetic_energy": "O 87%", "motion": "turns SO₄ groups"}, {"frequency_cm-1": 137, "symmetry": "A1 (∥ c)", "relative_intensity": 0, "raman_active": true, "kinetic_energy": "O 72%, Ge 17%", "motion": "turns SO₄ groups"}, {"frequency_cm-1": 139, "symmetry": "E (⊥ c)", "relative_intensity": 0, "raman_active": true, "kinetic_energy": "O 70%, S 19%", "motion": "shifts SO₄ groups"}, {"frequency_cm-1": 159, "symmetry": "E (⊥ c)", "relative_intensity": 0, "raman_active": true, "kinetic_energy": "O 78%", "motion": "turns SO₄ groups"}, {"frequency_cm-1": 163, "symmetry": "A2", "relative_intensity": null, "raman_active": false, "kinetic_energy": "O 64%, S 28%", "motion": "shifts SO₄ groups"}, {"frequency_cm-1": 171, "symmetry": "E (⊥ c)", "relative_intensity": 1, "raman_active": true, "kinetic_energy": "O 67%"}, {"frequency_cm-1": 173, "symmetry": "A1 (∥ c)", "relative_intensity": 0, "raman_active": true, "kinetic_energy": "O 89%", "motion": "turns SO₄ groups"}, {"frequency_cm-1": 181, "symmetry": "A2", "relative_intensity": null, "raman_active": false, "kinetic_energy": "O 85%", "motion": "turns SO₄ groups"}, {"frequency_cm-1": 192, "symmetry": "E (⊥ c)", "relative_intensity": 0, "raman_active": true, "kinetic_energy": "O 84%", "motion": "turns SO₄ groups"}, {"frequency_cm-1": 198, "symmetry": "E (⊥ c)", "relative_intensity": 6, "raman_active": true, "kinetic_energy": "O 65%, S 17%, Mg 16%"}, {"frequency_cm-1": 205, "symmetry": "A1 (∥ c)", "relative_intensity": 4, "raman_active": true, "kinetic_energy": "O 54%, Ge 24%, S 17%"}, {"frequency_cm-1": 214, "symmetry": "E (⊥ c)", "relative_intensity": 15, "raman_active": true, "kinetic_energy": "O 61%, Ge 27%"}, {"frequency_cm-1": 221, "symmetry": "A2", "relative_intensity": null, "raman_active": false, "kinetic_energy": "O 91%", "motion": "turns SO₄ groups"}, {"frequency_cm-1": 236, "symmetry": "E (⊥ c)", "relative_intensity": 2, "raman_active": true, "kinetic_energy": "O 68%, S 27%", "motion": "shifts SO₄ groups"}, {"frequency_cm-1": 244, "symmetry": "A1 (∥ c)", "relative_intensity": 16, "raman_active": true, "kinetic_energy": "O 76%", "motion": "turns SO₄ groups"}, {"frequency_cm-1": 256, "symmetry": "A2", "relative_intensity": null, "raman_active": false, "kinetic_energy": "O 43%, Ge 25%, Mg 18%"}, {"frequency_cm-1": 268, "symmetry": "A2", "relative_intensity": null, "raman_active": false, "kinetic_energy": "O 42%, Ge 40%, S 16%"}, {"frequency_cm-1": 269, "symmetry": "E (⊥ c)", "relative_intensity": 3, "raman_active": true, "kinetic_energy": "Ge 69%, O 22%"}, {"frequency_cm-1": 326, "symmetry": "E (⊥ c)", "relative_intensity": 1, "raman_active": true, "kinetic_energy": "O 49%, Mg 46%"}, {"frequency_cm-1": 330, "symmetry": "E (⊥ c)", "relative_intensity": 30, "raman_active": true, "kinetic_energy": "Mg 56%, O 34%"}, {"frequency_cm-1": 333, "symmetry": "A2", "relative_intensity": null, "raman_active": false, "kinetic_energy": "Mg 57%, O 28%"}, {"frequency_cm-1": 336, "symmetry": "A1 (∥ c)", "relative_intensity": 17, "raman_active": true, "kinetic_energy": "Mg 60%, O 39%"}, {"frequency_cm-1": 346, "symmetry": "E (⊥ c)", "relative_intensity": 13, "raman_active": true, "kinetic_energy": "O 61%, Mg 32%"}, {"frequency_cm-1": 369, "symmetry": "A2", "relative_intensity": null, "raman_active": false, "kinetic_energy": "O 85%"}, {"frequency_cm-1": 394, "symmetry": "A1 (∥ c)", "relative_intensity": 16, "raman_active": true, "kinetic_energy": "O 76%, Ge 21%", "motion": "stretches Ge–O"}, {"frequency_cm-1": 395, "symmetry": "E (⊥ c)", "relative_intensity": 0, "raman_active": true, "kinetic_energy": "O 95%", "motion": "bends SO₄ groups"}, {"frequency_cm-1": 411, "symmetry": "E (⊥ c)", "relative_intensity": 23, "raman_active": true, "kinetic_energy": "O 75%, Ge 21%", "motion": "stretches Ge–O"}, {"frequency_cm-1": 427, "symmetry": "E (⊥ c)", "relative_intensity": 0, "raman_active": true, "kinetic_energy": "O 98%", "motion": "bends SO₄ groups"}, {"frequency_cm-1": 444, "symmetry": "A1 (∥ c)", "relative_intensity": 2, "raman_active": true, "kinetic_energy": "O 98%", "motion": "bends SO₄ groups"}, {"frequency_cm-1": 445, "symmetry": "A2", "relative_intensity": null, "raman_active": false, "kinetic_energy": "O 85%", "motion": "bends SO₄ groups"}, {"frequency_cm-1": 478, "symmetry": "E (⊥ c)", "relative_intensity": 1, "raman_active": true, "kinetic_energy": "O 97%", "motion": "bends SO₄ groups"}, {"frequency_cm-1": 484, "symmetry": "A1 (∥ c)", "relative_intensity": 0, "raman_active": true, "kinetic_energy": "O 94%", "motion": "bends SO₄ groups"}, {"frequency_cm-1": 486, "symmetry": "E (⊥ c)", "relative_intensity": 0, "raman_active": true, "kinetic_energy": "O 95%", "motion": "bends SO₄ groups"}, {"frequency_cm-1": 494, "symmetry": "A2", "relative_intensity": null, "raman_active": false, "kinetic_energy": "O 93%", "motion": "bends SO₄ groups"}, {"frequency_cm-1": 560, "symmetry": "E (⊥ c)", "relative_intensity": 4, "raman_active": true, "kinetic_energy": "O 73%, S 26%", "motion": "bends SO₄ groups"}, {"frequency_cm-1": 574, "symmetry": "A1 (∥ c)", "relative_intensity": 1, "raman_active": true, "kinetic_energy": "O 69%, S 26%", "motion": "bends SO₄ groups"}, {"frequency_cm-1": 576, "symmetry": "E (⊥ c)", "relative_intensity": 5, "raman_active": true, "kinetic_energy": "O 68%, S 27%", "motion": "bends SO₄ groups"}, {"frequency_cm-1": 580, "symmetry": "A2", "relative_intensity": null, "raman_active": false, "kinetic_energy": "O 76%, S 24%", "motion": "bends SO₄ groups"}, {"frequency_cm-1": 593, "symmetry": "E (⊥ c)", "relative_intensity": 0, "raman_active": true, "kinetic_energy": "O 69%, S 30%", "motion": "bends SO₄ groups"}, {"frequency_cm-1": 614, "symmetry": "A1 (∥ c)", "relative_intensity": 0, "raman_active": true, "kinetic_energy": "O 64%, S 31%", "motion": "bends SO₄ groups"}, {"frequency_cm-1": 614, "symmetry": "E (⊥ c)", "relative_intensity": 0, "raman_active": true, "kinetic_energy": "O 62%, S 33%", "motion": "bends SO₄ groups"}, {"frequency_cm-1": 618, "symmetry": "A2", "relative_intensity": null, "raman_active": false, "kinetic_energy": "O 64%, S 36%", "motion": "bends SO₄ groups"}, {"frequency_cm-1": 665, "symmetry": "A1 (∥ c)", "relative_intensity": 4, "raman_active": true, "kinetic_energy": "O 68%, S 32%", "motion": "bends SO₄ groups"}, {"frequency_cm-1": 674, "symmetry": "E (⊥ c)", "relative_intensity": 4, "raman_active": true, "kinetic_energy": "O 68%, S 29%", "motion": "bends SO₄ groups"}, {"frequency_cm-1": 687, "symmetry": "E (⊥ c)", "relative_intensity": 8, "raman_active": true, "kinetic_energy": "O 69%, S 26%", "motion": "bends SO₄ groups"}, {"frequency_cm-1": 688, "symmetry": "A2", "relative_intensity": null, "raman_active": false, "kinetic_energy": "O 67%, S 28%", "motion": "bends SO₄ groups"}, {"frequency_cm-1": 876, "symmetry": "E (⊥ c)", "relative_intensity": 0, "raman_active": true, "kinetic_energy": "O 58%, S 42%", "motion": "stretches S–O antisymmetrically"}, {"frequency_cm-1": 946, "symmetry": "E (⊥ c)", "relative_intensity": 97, "raman_active": true, "kinetic_energy": "O 67%, S 32%", "motion": "stretches S–O antisymmetrically"}, {"frequency_cm-1": 949, "symmetry": "A1 (∥ c)", "relative_intensity": 100, "raman_active": true, "kinetic_energy": "O 62%, S 37%", "motion": "stretches S–O antisymmetrically"}, {"frequency_cm-1": 1021, "symmetry": "A2", "relative_intensity": null, "raman_active": false, "kinetic_energy": "O 88%", "motion": "stretches S–O"}, {"frequency_cm-1": 1033, "symmetry": "E (⊥ c)", "relative_intensity": 44, "raman_active": true, "kinetic_energy": "O 82%, S 18%", "motion": "stretches S–O"}, {"frequency_cm-1": 1037, "symmetry": "E (⊥ c)", "relative_intensity": 27, "raman_active": true, "kinetic_energy": "O 90%", "motion": "stretches S–O"}, {"frequency_cm-1": 1090, "symmetry": "A1 (∥ c)", "relative_intensity": 7, "raman_active": true, "kinetic_energy": "O 95%", "motion": "stretches S–O"}, {"frequency_cm-1": 1169, "symmetry": "A2", "relative_intensity": null, "raman_active": false, "kinetic_energy": "O 70%, S 30%", "motion": "stretches S–O antisymmetrically"}, {"frequency_cm-1": 1198, "symmetry": "E (⊥ c)", "relative_intensity": 27, "raman_active": true, "kinetic_energy": "O 71%, S 29%", "motion": "stretches S–O antisymmetrically"}, {"frequency_cm-1": 1214, "symmetry": "E (⊥ c)", "relative_intensity": 56, "raman_active": true, "kinetic_energy": "O 70%, S 30%", "motion": "stretches S–O antisymmetrically"}, {"frequency_cm-1": 1215, "symmetry": "A2", "relative_intensity": null, "raman_active": false, "kinetic_energy": "O 68%, S 32%", "motion": "stretches S–O antisymmetrically"}, {"frequency_cm-1": 1274, "symmetry": "E (⊥ c)", "relative_intensity": 18, "raman_active": true, "kinetic_energy": "O 57%, S 43%", "motion": "stretches S–O antisymmetrically"}, {"frequency_cm-1": 1280, "symmetry": "A1 (∥ c)", "relative_intensity": 0, "raman_active": true, "kinetic_energy": "O 65%, S 35%", "motion": "stretches S–O antisymmetrically"}, {"frequency_cm-1": 1304, "symmetry": "A1 (∥ c)", "relative_intensity": 47, "raman_active": true, "kinetic_energy": "O 58%, S 42%", "motion": "stretches S–O antisymmetrically"}, {"frequency_cm-1": 1312, "symmetry": "E (⊥ c)", "relative_intensity": 40, "raman_active": true, "kinetic_energy": "O 58%, S 42%", "motion": "stretches S–O antisymmetrically"}, {"frequency_cm-1": 1384, "symmetry": "A2", "relative_intensity": null, "raman_active": false, "kinetic_energy": "O 58%, S 42%", "motion": "stretches S–O antisymmetrically"}]}, "ground_state": {"method": "r²SCAN", "program": "dft", "energy_above_hull_meV_per_atom": 3, "magnetic_order": "none"}, "notes_on_the_results": {"notes": ["The second strongest line, at 946 cm⁻¹, is 97% as strong as the strongest, so a small error could make them change places.", "The Born charges, as means over directions and each element's atoms, are 2.42 for Mg, 4.65 for Ge, 3.80 for S and −1.54 for O. A line's dipole needn't follow from the mean Born charges, since their principal values run from 3.16 to 4.61 for S and from −3.46 to −0.77 for O.", "The remaining notes are on the crystal's structure and ground state.", "The crystal's relaxation moved far from the starting structure."]}, "run_times": {"this_property": ["r²SCAN DFPT Γ-point phonons, permittivity and Born charges with their ground state (34 atoms, 25 k-points, further k-points of its own for the field's response): 91 s on 16 vCPUs (AMD EPYC)."]}}